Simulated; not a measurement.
{"material": "amorphous Ti₈₈Nb₁₂ oxide", "family": "amorphous high-κ oxides", "design": {"base": "Ti", "second": "Nb", "second_percent": 12, "third": null, "third_percent": 0, "fourth": null, "fourth_percent": 0, "nitrogen": 0}, "nominal_atomic_percent": {"Nb": 3.92, "O": 67.32, "Ti": 28.76}, "method": "The learned potential PET-MAD-S 1.6 cooled 6 melts of about 101 atoms (starting temperature 2700 to 3100 K) at 59 to 68 K/ps, with its pressure corrected to DFT's, to 45% of their starting temperature, and then to 300 K in a few ps. r²SCAN+rVV10 then relaxed each glass's atoms and volume at 0 K. Springs kept the hot anions from pairing. So fast a quench leaves more disorder than a real glass has, and the composition may really crystallise or unmix. VASP then calculated the cells in r²SCAN+rVV10 at one k-point, without spin. A cell counts as relaxed if no force is over 0.15 eV/Å. A learned potential proposes how the ions follow a strain or a field, and directions in which it slides are pinned. That can leave one cell's modulus a fifth too high. The moduli are Voigt's averages, an upper bound. Neighbours are counted within 1.32 times the cation's usual distance to its three nearest anions, and their means are over the cations. The mean bond length averages each kind of bond's median. The formation energy is from the elements' crystals and molecules, whose runs had their own cutoff and k-meshes, with no correction. The electrons' responses are plain r²SCAN's. The spectrum is of independent electrons on a finer mesh, with the empty bands raised by HSE06's shift. Tauc's line is fitted where α is 30,000 to 200,000 per cm, and no gap is given where it ends well below the cells' lowest transitions. The index is at 633 nm, from ε∞ in a finite field, with that spectrum's dispersion.", "check_against_measurements": {"summary": "Against measurements on dense films and bulk glasses of oxides and oxynitrides, this method's mean error, and its root-mean-square error in a change, were: density 1% low and 5% (45 cases); Young's modulus 18% low and 21% (29 cases); index 1% high and 3% (34 cases); dielectric constant κ 3% low and 37% (76 cases); Tauc gap 13% low and 23% (31 cases, and 1 with no value). Over amorphous materials of all sorts, they were 1% high and 2% for 50 bond lengths, and 1% high and 13% for 53 coordination numbers. No formation energy or thermal conductivity was compared.", "properties": {"density": {"bar": "met", "least_change_taken_as_resolved": "12%"}, "Young's modulus": {"bar": "missed, with an error in a change of 21% (23% among films), against a bar of 11% and 64% for predicting no change", "least_change_taken_as_resolved": "26%"}, "refractive index": {"bar": "missed, with an error in a change of 4.1% among films, against a bar of 3.5% and 19% for predicting no change", "least_change_taken_as_resolved": "7%"}, "dielectric constant κ": {"bar": "missed, with an error in a change of 37% (45% among films), against a bar of 15% and 90% for predicting no change", "least_change_taken_as_resolved": "57%"}, "Tauc gap": {"bar": "missed, with an error in a change of 23%, against a bar of 9% and 39% for predicting no change", "least_change_taken_as_resolved": "26%"}, "mean bond length": {"bar": "missed, with an error in a change of 2.7% among films, against a bar of 2% and 22% for predicting no change", "least_change_taken_as_resolved": "4%"}, "mean coordination number": {"bar": "missed, with an error in a change of 13% (15% among films), against a bar of 10% and 69% for predicting no change", "least_change_taken_as_resolved": "17%"}}}, "density_g_per_cm3": {"mean": 4.005, "standard_error": 0.046, "cells": 6}, "youngs_modulus_gpa": {"mean": 106.615, "standard_error": 5.343, "cells": 6}, "refractive_index": {"mean": 2.425, "standard_error": 0.011, "cells": 4}, "static_dielectric_constant": {"mean": 32.398, "standard_error": 1.559, "cells": 4}, "tauc_gap_ev": {"mean": 4.008, "standard_error": 0.041, "cells": 4}, "mean_coordination": {"mean": 5.556, "standard_error": 0.052, "cells": 6}, "mean_bond_length_angstrom": {"mean": 1.935, "standard_error": 0.004, "cells": 6}, "formation_energy_ev_per_atom": {"mean": -3.225, "standard_error": 0.002, "cells": 6}, "reuss_lower_bound_on_youngs_modulus_gpa": 90.197, "neighbours": {"Nb": {"O": {"number": 5.875, "median_distance_angstrom": 1.983}}, "O": {"Nb": {"number": 0.346, "median_distance_angstrom": 1.983}, "Ti": {"number": 2.35, "median_distance_angstrom": 1.928}}, "Ti": {"O": {"number": 5.511, "median_distance_angstrom": 1.928}}}, "spectrum": {"note": "Near and below the gap it includes the defect states that so fast a quench leaves.", "photon_energy_ev": [3.0, 3.5, 4.0, 4.5, 5.0, 5.5, 6.0, 6.5, 7.0], "epsilon_2": [0.0, 0.0, 0.03, 1.544, 5.101, 7.373, 7.592, 6.966, 6.294]}, "notes_on_the_results": {"remarks": ["HSE06's highest filled and lowest empty levels at Γ, which may be a defect's, lie 4.16, 4.06, 4.03, 4.05 eV apart in the cells. It puts the six levels on each side of the gap 1.16 eV further apart, on average, than r²SCAN does.", "Tauc's line is fitted to the cells' mean r²SCAN spectrum of independent electrons, raised by that much, where α is 30,000 to 200,000 cm⁻¹. α first reaches 10,000 cm⁻¹ at 4.15 eV and 100,000 cm⁻¹ at 4.50 eV.", "The cells' own indices are 2.395, 2.426, 2.449, 2.429, and those cells' mean density is 4.063 g/cm³."]}, "run_times": ["melt and quench on the learned potential PET-MAD-S 1.6 (with VASP's single points, to correct its pressure), 4 runs (101 atoms): 4,571 to 5,472 s each on 4 vCPUs (AMD EPYC, Intel Xeon).", "r²SCAN+rVV10 relaxation in VASP, 6 runs (101 atoms): 389 to 7,276 s each on 16 vCPUs (AMD EPYC, Intel Xeon).", "r²SCAN response to a field in VASP, 4 runs (101 atoms): 1,120 to 1,563 s each on 16 vCPUs (AMD EPYC, Intel Xeon).", "r²SCAN+rVV10 force constants in VASP, 4 runs (101 atoms): 713 to 2,351 s each on 16 vCPUs (AMD EPYC).", "r²SCAN+rVV10 elastic constants in VASP, 6 runs (101 atoms): 888 to 2,995 s each on 16 vCPUs (AMD EPYC, Intel Xeon).", "HSE06 levels in VASP, 4 runs (101 atoms): 236 to 355 s each on 16 vCPUs (AMD EPYC, Intel Xeon).", "r²SCAN optical spectrum in VASP, 4 runs (101 atoms): 404 to 1,074 s each on 16 vCPUs (AMD EPYC).", "melt and quench on the learned potential PET-MAD-S 1.6, 2 runs (101 atoms): 8,008 to 8,688 s each on 4 vCPUs (AMD EPYC)."]}